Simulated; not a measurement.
{"formula": "SbSBr", "space_group": "Pnma", "property": "the band gap in LAK, TASK, mTASK or HLE17, semilocal stand-ins for a hybrid", "method": {"name": "a meta-GGA made for gaps, starting from the crystal as relaxed in r²SCAN+rVV10", "program": "VASP 6.6.1", "settings": {"functional": "mTASK"}, "run_in": "mTASK", "in_general": "Each meta-GGA is self-consistent on the ground state's structure and magnetic order, without spin–orbit coupling. Against measured gaps, our mean signed errors for s–p semiconductors and for insulators over 4.5 eV were: TASK +0.1 and −0.5 eV, mTASK +0.4 and +0.5, LAK −0.2 and −2.4, HLE17 −0.3 and −1.7, and r²SCAN −0.6 and −2.5. All were low for oxides with empty d shells, and TASK averaged −0.7 in oxides and fluorides. VASP gives the levels, and our own scripts find the band edges. Any check in GPAW calls Libxc through a wrapper of our own for LAK and HLE17, and makes some of its PAW files afresh."}, "values": {"band_gap_in_mTASK_in_eV": 2.72, "excess_of_the_least_direct_gap_over_the_band_gap_in_mTASK_in_eV": 0.13}, "structure": {"cell": {"a": 8.332, "b": 3.948, "c": 9.774}, "sites": [["Sb", "4c", 0.1199, 0.25, 0.1331], ["S", "4c", 0.339, 0.25, 0.4531], ["Br", "4c", 0.0129, 0.25, 0.6762]], "relaxed_in": "r²SCAN+rVV10", "starting_structure": "a measured one from the Crystallography Open Database"}, "notes_on_the_results": {"notes": ["Band gap in mTASK, by VASP, on the structure that r²SCAN+rVV10 gave: 2.72 eV, indirect, from a point near k = (0, 0.2, 0) to a point near k = (0.25, 0, 0.33). The least direct gap is 2.85 eV, at a point near k = (0.18, 0, 0.3). Here k is in the reciprocal axes of the conventional cell.", "Band gap in r²SCAN+rVV10 itself, by our DFT code in the ground state: 1.96 eV, indirect, from a point near k = (0, 0.22, 0) to a point near k = (0.25, 0, 0.33)."]}, "run_times": {"this_calculation": ["VASP, mTASK ground state and band-edge search (12 atoms, 36 k-points): 3.4 min on 16 vCPUs (Intel Xeon)."]}}